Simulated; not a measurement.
{"subject": "Diffusion of one Mn adatom on monolayer 1T-PtS₂", "series": ["Adatoms on monolayer 1T-PtS₂, in which the adatom changes", "Mn adatoms on free-standing monolayers, in which the monolayer changes"], "substrate": "The cell has Pt₁₆S₃₂ and one adatom, in 14.09 × 14.09 Å at 60°, and is 18.0 Å high. The sheet is free-standing, with no atom held, and its unstrained r²SCAN+rVV10 lattice constant is 3.523 Å. The clean slab was relaxed in each semilocal method, also from one random shake, which found nothing lower by over 0.02 eV.", "method": {"r²SCAN+rVV10": "Plane-wave PAW in the DFT code, with a cutoff of 570 eV (the middle of a smooth one), 2 × 2 k-points centred on Γ, Gaussian smearing of 0.01 eV extrapolated to zero, and a dipole correction. Spin is collinear, with a free moment. Each site and saddle is converged to 0.03 eV/Å on DFT's own forces, and each saddle's DFT curvature along its path is negative or nearly zero, unless a doubt says otherwise. Forces had an SCF tolerance of 1e-6 eV an atom, which is looser than the default. Each energy had the default, and the program's search for lower electronic states.", "rev-vdW-DF2": "Converged in the same way at its own lattice constant (+0.8%), with a cutoff of 420 eV. Its points began at r²SCAN+rVV10's, and it had no search of its own for other sites or paths.", "PBEsol": "Converged in the same way at its own lattice constant (+0.3%), with a cutoff of 420 eV. Its points began at r²SCAN+rVV10's, and it had no search of its own for other sites or paths.", "HSE06+D3(BJ)": "Single points on r²SCAN+rVV10's structures, at 420 eV, with the search for lower electronic states. D3 has its published weights, under which its coefficients can jump along a path, so the barriers are HSE06's without it. Only each route's highest saddle was repeated.", "search": "The learned potential PET-OMat-S v1.0.0, corrected to this case's 183 r²SCAN+rVV10 points, proposed the structures. From 8 unlike places it found 7 sites and traced 26 paths between sites. Exchange with the surface's atoms isn't covered. Every energy here is DFT's, but which sites a saddle joins, and the stability of each point in other directions, rest on that corrected potential.", "left_out": "The energies have no zero-point or thermal part, and no spin–orbit coupling. The cell is neutral, and the surface has no defects but those named."}, "known_errors": ["Against 87 measured barriers on flat faces, mostly of metals, r²SCAN+rVV10's median error is 26% (0.08 eV), more often too high than too low, which misses our mark of 20%. Between cases that share an adatom or a substrate and differ by over 0.1 eV, it has the right order in 169 of 186 pairs, with a mean error of 47% of the mean difference. The measurements have errors too, and those of different laboratories sometimes differ severalfold. Only 9 of them aren't on metals (Ge(001), Si(001), TiO2(110), graphene), and there the median error is 31% (0.09 eV), or 26% in PBEsol.", "Against 26 measured adsorption energies of metal atoms, nearly all on metals, r²SCAN+rVV10's median error is 26% (0.53 eV; always guessing the measured median gives 15%), and it binds too strongly in 21. That misses our mark of 10%.", "A harder search from other starts, begun on another potential, was made for 10 random cases of this sort. It changed 1 of 8 barriers by over 0.03 eV (+0.03 eV), and 1 more had a value in only one of the searches. Rearranged structures are only met by chance, and it met one over 0.1 eV below the usual search's lowest in none of those cases. In one its lowest site was 0.4 eV (15%) higher.", "In 5 random cases on sheets, a wider cell changed barriers by a mean of 0.01 eV (2% of their mean size) and at most 0.02 eV, and adsorption energies by a mean of 0.03 eV (1% of their mean size) and at most 0.08 eV. In 1 case the larger cell gave no barrier."], "meanings": "An adsorption energy is from the clean slab and the free atom, and is negative where the atom binds. A barrier for hopping is the highest saddle on the lowest route that was found from the adatom's lowest site to a copy of it, less that site's energy. A structure counts as rearranged, and not as a site, if an atom of the slab has left its place, or if the adatom lies over 2 Å below where it would touch the slab from above (by covalent radii).", "doubts": ["Some of these results are doubtful; see the notes after them."], "energies_eV": {"barrier for hopping, in the easiest direction": {"r²SCAN+rVV10": 1.146, "HSE06": 1.188}, "adsorption energy": {"r²SCAN+rVV10": -2.877, "HSE06+D3(BJ)": -2.586}}, "agreement_between_methods": ["The barrier for hopping spans 0.437 eV among these 4 methods, or 44% of their mean size.", "The adsorption energy spans 0.371 eV among these 4 methods, or 13% of their mean size.", "They agree on the sign of each energy that more than one of them gives."], "rates_per_second": {"about": "At 25, 100, 250 and 400 °C, for crossing one copy of that saddle from the site that its barrier counts from, by transition-state theory with no tunnelling or recrossing. The prefactors haven't been checked against measurements, and an error of 0.1 eV in a barrier changes a rate 49-fold at 25 °C and 5.6-fold at 400 °C.", "hopping, in the easiest direction": {"prefactor": "6.2e12, 7.8e12, 1.1e13, 1.4e13 (assumed to be kT/h, so these rates may be tenfold off or more)", "r²SCAN+rVV10": "2.6e-7, 2.6e-3, 9.9e1, 3.7e4", "rev-vdW-DF2": "1.1e-3, 2.1e0, 1.2e4, 1.5e6", "PBEsol": "1.3e0, 5.6e2, 6.3e5, 3.3e7", "HSE06": "5.2e-8, 7.0e-4, 3.9e1, 1.8e4", "fastest_over_slowest": "2.4e7, 8.0e5, 1.6e4, 1.9e3"}}, "routes_in_r²SCAN+rVV10": {"barrier for hopping, in the easiest direction": "Routes of this height span the whole plane. On the corrected potential one of them has 3 moves, of 0.9, 2.9 and 0.9 Å, and advances by (-1.8, 3.0) Å. At its highest saddle it is mostly the surface's atoms that move."}, "sites_and_saddles_in_r²SCAN+rVV10": {"lowest site": {"nearest_neighbours_A": "1 S at 2.33, 2 S at 2.34, 1 Pt at 2.61", "height_over_the_clean_slab's_outermost_atom_A": 0.04, "most_displaced_atom_of_the_slab": "Pt, by 1.34 Å, with its neighbours 2 S at 2.24, 1 S at 2.27, 1 Mn at 2.61 Å", "adatom's_Bader_charge_e": 1.2, "adatom's_Hirshfeld_moment_muB": 4.34, "cell's_moment_muB": 5.0, "highest_filled_and_lowest_empty_level_at_the_sampled_k_points_from_the_vacuum_eV": {"r²SCAN+rVV10": [-6.02, -5.36], "HSE06+D3(BJ)": [-6.43, -5.12]}, "atoms_around_the_adatom_A": "Mn 0.00 0.00 0.00; S -2.02 1.16 0.15; S 2.00 1.19 0.22; S -0.03 -2.33 0.22; Pt -0.23 0.14 -2.60; S 1.73 -1.00 -2.60; S -1.93 -1.32 -2.67; S 0.18 2.34 -2.68; Pt 3.46 0.03 -1.27; Pt 1.70 -3.02 -1.26; Pt -3.50 -0.03 -1.30; Pt -1.72 3.05 -1.30; Pt -1.80 -3.13 -1.19; Pt 1.81 3.13 -1.19; S 3.48 -2.01 -0.05; S -0.01 4.10 0.00; S -3.56 -2.04 0.00"}, "saddle of the hop": {"energy_over_the_lowest_site_eV": 1.146, "nearest_neighbours_A": "1 S at 2.24, 1 S at 2.36, 1 S at 2.38, 1 Pt at 2.60, 1 Pt at 2.69, 1 S at 2.87, 1 Pt at 2.94", "height_over_the_clean_slab's_outermost_atom_A": 0.56, "most_displaced_atom_of_the_slab": "S, by 0.83 Å", "adatom's_Bader_charge_e": 1.16, "adatom's_Hirshfeld_moment_muB": 4.1, "cell's_moment_muB": 3.43, "highest_filled_and_lowest_empty_level_at_the_sampled_k_points_from_the_vacuum_eV": {"HSE06+D3(BJ)": [-5.21, -4.74]}, "adatom's_rough_share_of_the_motion_along_the_path": 0.15, "atoms_around_the_adatom_A": "Mn 0.00 0.00 0.00; S -2.17 -0.53 -0.11; S 2.14 -0.87 -0.49; S 0.49 2.31 -0.24; Pt 0.33 -1.87 -1.77; Pt -1.68 1.25 -1.68; S 0.16 0.22 -2.85; Pt 2.05 1.22 -1.73; S 0.30 -3.90 -0.58; S -3.43 2.30 -0.54; Pt -3.35 -1.82 -1.73"}, "other site 1": {"energy_over_the_lowest_site_eV": 0.651, "nearest_neighbours_A": "1 S at 2.28, 2 S at 2.45, 1 Pt at 2.48", "height_over_the_clean_slab's_outermost_atom_A": 0.88, "most_displaced_atom_of_the_slab": "S, by 0.78 Å", "adatom's_Bader_charge_e": 1.13, "adatom's_Hirshfeld_moment_muB": 4.41, "cell's_moment_muB": 5.0, "highest_filled_and_lowest_empty_level_at_the_sampled_k_points_from_the_vacuum_eV": {"r²SCAN+rVV10": [-4.98, -4.55]}, "atoms_around_the_adatom_A": "Mn 0.00 0.00 0.00; S 1.95 1.13 -0.36; S -2.10 0.76 -1.00; S -0.39 -2.20 -1.00; Pt -0.42 -0.24 -2.44; Pt 1.49 2.89 -1.96; Pt 3.25 -0.15 -1.96; S -0.21 1.88 -3.32; S 1.52 -1.12 -3.32; S -0.35 3.89 -0.83; S 3.19 -2.25 -0.83; Pt -2.06 2.86 -2.14; Pt 1.45 -3.21 -2.14"}, "other site 2": {"energy_over_the_lowest_site_eV": 1.046, "place": "the site above a chalcogen of the lower plane", "nearest_neighbours_A": "3 S at 2.35", "height_over_the_clean_slab's_outermost_atom_A": 1.32, "most_displaced_atom_of_the_slab": "S, by 0.18 Å", "adatom's_Bader_charge_e": 1.02, "adatom's_Hirshfeld_moment_muB": 4.55, "cell's_moment_muB": 5.0, "highest_filled_and_lowest_empty_level_at_the_sampled_k_points_from_the_vacuum_eV": {"r²SCAN+rVV10": [-4.63, -4.37]}, "atoms_around_the_adatom_A": "Mn 0.00 0.00 0.00; S 0.00 2.05 -1.14; S -1.78 -1.03 -1.14; S 1.78 -1.03 -1.14; Pt -1.77 1.02 -2.45; Pt 1.77 1.02 -2.45; Pt 0.00 -2.04 -2.46; S 0.00 0.00 -3.69"}, "other site 3": {"energy_over_the_lowest_site_eV": 1.232, "place": "the site above Pt", "nearest_neighbours_A": "2 S at 2.48, 1 S at 2.51, 1 Pt at 2.81", "height_over_the_clean_slab's_outermost_atom_A": 1.51, "most_displaced_atom_of_the_slab": "S, by 0.06 Å", "adatom's_Bader_charge_e": 0.88, "adatom's_Hirshfeld_moment_muB": 4.99, "cell's_moment_muB": 5.0, "atoms_around_the_adatom_A": "Mn 0.00 0.00 0.00; S -1.73 1.00 -1.46; S 1.74 1.00 -1.46; S 0.00 -2.03 -1.46; Pt 0.00 -0.02 -2.81; S 0.00 4.08 -1.51; S -3.55 -2.06 -1.51; S 3.55 -2.06 -1.51"}}, "clean_surface": {"band_edges_on_a_Γ_centred_3x3_mesh_from_the_vacuum_eV": {"r²SCAN+rVV10": [-6.68, -4.6], "HSE06+D3(BJ)": [-7.04, -4.33]}, "the_same_at_the_k_points_of_the_adatom's_runs,_which_can_miss_the_edges": {"r²SCAN+rVV10": [-6.68, -4.6], "HSE06+D3(BJ)": [-7.08, -4.33]}}, "free_atom": {"moment_muB": {"r²SCAN+rVV10": 5.0, "rev-vdW-DF2": 5.0, "PBEsol": 5.0, "HSE06+D3(BJ)": 5.0}}, "notes_on_the_results": {"doubts": ["The search in r²SCAN+rVV10 ended with a site or path that DFT hadn't converged and that might change a barrier.", "In r²SCAN+rVV10 the saddle of the hop and other site 3 have partly filled or nearly touching levels, so the energy and moment there may depend on the cell and the k-mesh, and no polaron was sought.", "In r²SCAN+rVV10, rev-vdW-DF2, PBEsol and HSE06+D3(BJ) the spin differs between a site and its saddle. The barrier assumes that it changes freely, and a crossing of the two states elsewhere on the path could lie higher."]}, "run_times": ["r²SCAN+rVV10 scan of a sheet's lattice constant in the DFT code (3 atoms): 19 s on 8 vCPUs (AMD EPYC).", "r²SCAN+rVV10 relaxation of a clean slab (48 atoms): 124 s on 16 vCPUs (AMD EPYC).", "search for sites and paths on the learned potential PET-OMat-S v1.0.0 (49 atoms): 47 s on 8 vCPUs (AMD EPYC).", "r²SCAN+rVV10 single points that steer the search in the DFT code, 12 runs (49 atoms): 13 to 23 s each on one H100.", "search for sites and paths on the learned potential PET-OMat-S v1.0.0, corrected to the DFT points so far, 4 runs (49 atoms): 346 to 5,640 s each on 8 vCPUs (AMD EPYC, Intel Xeon).", "r²SCAN+rVV10 points that settle a minimum, and its search for lower states, in the DFT code, 5 runs (49 atoms): 38 to 54 s each on one H100.", "r²SCAN+rVV10 points that settle a saddle, and its search for lower states, in the DFT code, 17 runs (49 atoms): 42 to 219 s each on one H100.", "search for sites and paths on the learned potential PET-OMat-S v1.0.0, corrected to the DFT points so far, 8 runs (49 atoms): 5,535 to 10,966 s each on 16 vCPUs (AMD EPYC, Intel Xeon).", "r²SCAN+rVV10 single point of a clean slab, with the search for lower states, in the DFT code (48 atoms): 245 s on 16 vCPUs (AMD EPYC 9755).", "r²SCAN+rVV10 states of a free atom in the DFT code (1 atoms): 38 s on 8 vCPUs (AMD EPYC).", "r²SCAN+rVV10 single point of a clean slab, for its band edges, in the DFT code (48 atoms): 8 s on one H100.", "rev-vdW-DF2 scan of a sheet's lattice constant in the DFT code (3 atoms): 51 s on 8 vCPUs (Intel Xeon).", "rev-vdW-DF2 relaxation of a clean slab, 2 runs (48 atoms): 15 to 245 s each on 16 vCPUs (Intel Xeon).", "rev-vdW-DF2 single point of a clean slab, with the search for lower states, in the DFT code (48 atoms): 75 s on 16 vCPUs (AMD EPYC 9755).", "rev-vdW-DF2 states of a free atom in the DFT code (1 atoms): 22 s on 8 vCPUs (AMD EPYC).", "rev-vdW-DF2 points that settle a minimum, and its search for lower states, in the DFT code (49 atoms): 31 s on one H100.", "rev-vdW-DF2 points that settle a saddle, and its search for lower states, in the DFT code (49 atoms): 48 s on one H100.", "PBEsol scan of a sheet's lattice constant in the DFT code (3 atoms): 34 s on 8 vCPUs (Intel Xeon).", "PBEsol relaxation of a clean slab, 2 runs (48 atoms): 13 to 53 s each on 16 vCPUs (AMD EPYC, Intel Xeon).", "PBEsol single point of a clean slab, with the search for lower states, in the DFT code (48 atoms): 61 s on 16 vCPUs (AMD EPYC 9755).", "PBEsol states of a free atom in the DFT code (1 atoms): 10 s on 8 vCPUs (AMD EPYC).", "PBEsol points that settle a minimum, and its search for lower states, in the DFT code (49 atoms): 36 s on one H100.", "PBEsol points that settle a saddle, and its search for lower states, in the DFT code (49 atoms): 44 s on one H100.", "HSE06+D3(BJ) single point of a clean slab, with the search for lower states, in the DFT code (48 atoms): 33 s on one H100.", "HSE06+D3(BJ) states of a free atom in the DFT code (1 atoms): 39 s on 8 vCPUs (Intel Xeon).", "HSE06+D3(BJ) single point of a clean slab, for its band edges, in the DFT code (48 atoms): 9 s on one H100.", "HSE06+D3(BJ) single points, with the search for lower states, in the DFT code (49 atoms): 48 s on one H100."]}